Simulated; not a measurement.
{"formula": "GaAlF4", "space_group": "C2/m", "property": "electric field gradients and quadrupole couplings", "method": {"name": "r²SCAN+rVV10", "program": "dft", "known_error": "In our tests on 74 crystals, 83 quadrupole couplings of various elements lay typically 10% from the measured ones, and within 25% four times in five, though small ones can be far off."}, "notes": ["The gradients are for atoms at rest. Vzz is the tensor's principal value of largest size. A coupling is the size of eQVzz/h, for the isotope's tabulated quadrupole moment Q (Stone, IAEA, INDC(NDS)-0833, 2021). A site's number counts its element's sites in the structure's order.", "The remaining notes are on the crystal's structure and ground state.", "The gap of a halide in r²SCAN+rVV10 is typically 25 to 35% too narrow, by our tests."], "caution": "Some of these results are doubtful; see the notes after them.", "structure": {"cell": {"a": 7.101, "b": 6.999, "c": 6.988, "beta": 115.87}, "sites": [["Ga", "4i", 0.2404, 0, 0.4446], ["Al", "4e", 0.25, 0.25, 0], ["F", "4g", 0, 0.2977, 0], ["F", "4i", 0.1719, 0, 0.9305], ["F", "8j", 0.1432, 0.3085, 0.725]], "relaxed_in": "r²SCAN+rVV10", "starting_structure": "a calculated one from the Alexandria database"}, "values": {"sites": {"Ga": {"Vzz_1e21_V_per_m2": -6.56, "asymmetry": 0.87, "isotope": "69Ga", "quadrupole_coupling_size_MHz": 27.1, "highest_NQR_line_MHz": 15.2}, "Al": {"Vzz_1e21_V_per_m2": -1.64, "asymmetry": 0.3, "Vzz_axis": "towards a neighbouring F", "isotope": "27Al", "quadrupole_coupling_size_MHz": 5.83, "highest_NQR_line_MHz": 1.72}, "F1": {"Vzz_1e21_V_per_m2": 11.7, "asymmetry": 0.09}, "F2": {"Vzz_1e21_V_per_m2": 10.3, "asymmetry": 0.3}, "F3": {"Vzz_1e21_V_per_m2": 7.68, "asymmetry": 0.5}}}, "ground_state": {"method": "r²SCAN+rVV10", "program": "dft", "energy_above_hull_meV_per_atom": 136, "magnetic_order": "none"}, "notes_on_the_results": {"notes": ["By Löwdin's projections, Al's p orbital along the axis of Vzz holds 0.38 electrons, and the two across it 0.36 each on average. These counts move charge from anions to cations, so they compare only between sites with like neighbours, and to about 0.03 electron. In our tests an imbalance of under 0.2 electron followed the gradient poorly.", "Where the asymmetry is near 1, Vzz's sign and axis say little.", "The remaining notes are on the crystal's structure and ground state.", "Another structure of this formula, one built by analogy with a form of TlAlF₄, in space group C2/c, lies 11 meV per atom below the crystal."]}, "run_times": {"this_property": ["r²SCAN+rVV10 single point with electric field gradients (12 atoms, 256 k-points): 7 s on 16 vCPUs (AMD EPYC).", "r²SCAN+rVV10 single point (12 atoms, 256 k-points): 8 s on 16 vCPUs (AMD EPYC).", "Together these used 4.0 vCPU-minutes."]}}